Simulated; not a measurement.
{"series": "Wurtzites with 4 In on cation sites, in a cell of 48 formula units, stress-free", "what_changes": "the host", "about": "These values are gathered from the members' own records, and the series may have further members that aren't given here. A pair of members is compared in the methods that have both. The methods disagree on it if two put it in opposite orders, each by more than any stated margin, and it's otherwise too close to tell if one is within that margin. Signs are counted likewise. A percentage is null where the mean size is within the margin. Agreement between methods doesn't show that they're right.", "quantities": [{"quantity": "the rock salt phase's energy over the wurtzite phase's, in meV per formula unit", "methods_and_checks": ["DFT, from structures that the learned potential PET-MAD proposed. Each semilocal functional has its own relaxations, and any other method is a single point on those of r²SCAN+rVV10. Rock salt's cations are always quasi-random. The nearest checks against measurements follow, for r²SCAN+rVV10. The dopant's share past which rock salt is lower than wurtzite, against where it first appears in films: 33% off on 4 values (mark 25%). This missed our marks. It's 49% against 35 to 40% in AlScN, 37% against 58% in ZnMgO, and 19% against 30% in AlCrN."], "members": [{"member": "AlN", "r²SCAN+rVV10": 396.5, "r²SCAN": 439.3, "PBEsol": 309.5, "LDA": 300.9, "HSE06": 395.3}, {"member": "GaN", "r²SCAN+rVV10": 857.2, "r²SCAN": 913.2, "PBEsol": 831.4, "LDA": 851.1, "HSE06": 927.3}, {"member": "Al0.75Sc0.25N", "r²SCAN+rVV10": 214.6, "r²SCAN": 261.0, "PBEsol": 140.6, "LDA": 122.6, "HSE06": 228.0}, {"member": "Al0.67Sc0.33N", "r²SCAN+rVV10": 147.8, "r²SCAN": 194.9, "PBEsol": 82.8, "LDA": 61.9, "HSE06": 166.1}, {"member": "Al0.83Sc0.17N", "r²SCAN+rVV10": 272.3, "r²SCAN": 317.6, "PBEsol": 192.8, "LDA": 177.8, "HSE06": 280.7}, {"member": "Ga0.75Sc0.25N", "r²SCAN+rVV10": 452.1, "r²SCAN": 509.0, "PBEsol": 432.9, "LDA": 429.7, "HSE06": 521.9}], "agreement": {"margin": 2.0, "all methods": {"on_each_member's_sign": {"agree": 6, "disagree": 0}, "on_each_pair's_order": {"agree": 15, "disagree": 0}}, "r²SCAN against r²SCAN+rVV10": {"on_each_member's_sign": {"agree": 6, "disagree": 0}, "on_each_pair's_order": {"agree": 15, "disagree": 0}, "mean_difference": 49.1, "mean_absolute_difference_as_percent_of_the_mean_size": 12.6, "mean_absolute_difference_in_changes_between_members_as_percent_of_their_mean_size": 2.4}, "PBEsol against r²SCAN+rVV10": {"on_each_member's_sign": {"agree": 6, "disagree": 0}, "on_each_pair's_order": {"agree": 15, "disagree": 0}, "mean_difference": -58.4, "mean_absolute_difference_as_percent_of_the_mean_size": 15.0, "mean_absolute_difference_in_changes_between_members_as_percent_of_their_mean_size": 11.6}, "LDA against r²SCAN+rVV10": {"on_each_member's_sign": {"agree": 6, "disagree": 0}, "on_each_pair's_order": {"agree": 15, "disagree": 0}, "mean_difference": -66.1, "mean_absolute_difference_as_percent_of_the_mean_size": 16.9, "mean_absolute_difference_in_changes_between_members_as_percent_of_their_mean_size": 15.3}, "HSE06 against r²SCAN+rVV10": {"on_each_member's_sign": {"agree": 6, "disagree": 0}, "on_each_pair's_order": {"agree": 15, "disagree": 0}, "mean_difference": 29.8, "mean_absolute_difference_as_percent_of_the_mean_size": 7.7, "mean_absolute_difference_in_changes_between_members_as_percent_of_their_mean_size": 12.4}}}, {"quantity": "the wurtzite phase's gap, in eV", "methods_and_checks": ["DFT, from structures that the learned potential PET-MAD proposed. Each semilocal functional has its own relaxations, and any other method is a single point on those of r²SCAN+rVV10. The gap counts a defect's level. The nearest checks against measurements follow. The HSE06 gap, against AlScN, AlBN, AlYN and ZnMgO films: 12% off on 13 values (mark 10%); the changes are 39% off; 7 of 8 go the right way. This missed our marks."], "members": [{"member": "AlN", "r²SCAN+rVV10": 4.01, "r²SCAN": 4.02, "PBEsol": 3.36, "LDA": 3.6, "HSE06": 4.79}, {"member": "GaN", "r²SCAN+rVV10": 2.05, "r²SCAN": 2.05, "PBEsol": 1.6, "LDA": 1.82, "HSE06": 2.93}, {"member": "Al0.75Sc0.25N", "r²SCAN+rVV10": 3.67, "r²SCAN": 3.69, "PBEsol": 3.13, "LDA": 3.31, "HSE06": 4.43}, {"member": "Al0.67Sc0.33N", "r²SCAN+rVV10": 3.56, "r²SCAN": 3.57, "PBEsol": 3.06, "LDA": 3.18, "HSE06": 4.31}, {"member": "Al0.83Sc0.17N", "r²SCAN+rVV10": 3.74, "r²SCAN": 3.75, "PBEsol": 3.18, "LDA": 3.38, "HSE06": 4.5}, {"member": "Ga0.75Sc0.25N", "r²SCAN+rVV10": 2.53, "r²SCAN": 2.53, "PBEsol": 2.11, "LDA": 2.3, "HSE06": 3.33}], "agreement": {"margin": 0.03, "all methods": {"on_each_member's_sign": {"agree": 6, "disagree": 0}, "on_each_pair's_order": {"agree": 15, "disagree": 0}}, "r²SCAN against r²SCAN+rVV10": {"on_each_member's_sign": {"agree": 6, "disagree": 0}, "on_each_pair's_order": {"agree": 15, "disagree": 0}, "mean_difference": 0.00833, "mean_absolute_difference_as_percent_of_the_mean_size": 0.3, "mean_absolute_difference_in_changes_between_members_as_percent_of_their_mean_size": 1.0}, "PBEsol against r²SCAN+rVV10": {"on_each_member's_sign": {"agree": 6, "disagree": 0}, "on_each_pair's_order": {"agree": 15, "disagree": 0}, "mean_difference": -0.52, "mean_absolute_difference_as_percent_of_the_mean_size": 16.0, "mean_absolute_difference_in_changes_between_members_as_percent_of_their_mean_size": 11.2}, "LDA against r²SCAN+rVV10": {"on_each_member's_sign": {"agree": 6, "disagree": 0}, "on_each_pair's_order": {"agree": 15, "disagree": 0}, "mean_difference": -0.328, "mean_absolute_difference_as_percent_of_the_mean_size": 10.1, "mean_absolute_difference_in_changes_between_members_as_percent_of_their_mean_size": 10.0}, "HSE06 against r²SCAN+rVV10": {"on_each_member's_sign": {"agree": 6, "disagree": 0}, "on_each_pair's_order": {"agree": 15, "disagree": 0}, "mean_difference": 0.788, "mean_absolute_difference_as_percent_of_the_mean_size": 24.2, "mean_absolute_difference_in_changes_between_members_as_percent_of_their_mean_size": 5.8}}}, {"quantity": "the barrier to uniform reversal by the layered hexagonal structure, in meV per formula unit", "methods_and_checks": ["DFT, from structures that the learned potential PET-MAD proposed. Each semilocal functional has its own relaxations, and any other method is a single point on those of r²SCAN+rVV10. A barrier is its top over the starting state, so it leaves out the larger climb from any lower structure on the way. Barriers have no measured values. The nearest checks against measurements follow, for r²SCAN+rVV10. The steepest slope of a uniform reversal's energy against its polarisation, in stress-free cells, against alloy films' coercive fields: 4.0 times as large on 9 values (mark 50%). This missed our marks. In clamped AlScN it's 6 times. Films switch by nuclei and moving walls. That slope's relative changes, against those of coercive fields: the changes are 39% off; 12 of 14 go the right way. This met our marks."], "members": [{"member": "AlN", "r²SCAN+rVV10": 266.4, "r²SCAN": 276.1, "PBEsol": 233.7, "LDA": 235.8, "HSE06": 265.7}, {"member": "GaN", "r²SCAN+rVV10": 472.6, "r²SCAN": 477.8, "PBEsol": 452.6, "LDA": 471.0, "HSE06": 474.3}, {"member": "Al0.75Sc0.25N", "r²SCAN+rVV10": 149.9, "r²SCAN": 160.0, "PBEsol": 117.6, "LDA": 113.0, "HSE06": 150.2}, {"member": "Al0.67Sc0.33N", "r²SCAN+rVV10": 102.3, "r²SCAN": 112.1, "PBEsol": 75.1, "LDA": 68.9, "HSE06": 103.6}, {"member": "Al0.83Sc0.17N", "r²SCAN+rVV10": 183.8, "r²SCAN": 194.1, "PBEsol": 149.7, "LDA": 146.4, "HSE06": 183.6}, {"member": "Ga0.75Sc0.25N", "r²SCAN+rVV10": 259.6, "r²SCAN": 270.1, "PBEsol": 241.9, "LDA": 245.9, "HSE06": 269.5}], "agreement": {"margin": 2.0, "all methods": {"on_each_member's_sign": {"agree": 6, "disagree": 0}, "on_each_pair's_order": {"agree": 14, "disagree": 1}}, "r²SCAN against r²SCAN+rVV10": {"on_each_member's_sign": {"agree": 6, "disagree": 0}, "on_each_pair's_order": {"agree": 15, "disagree": 0}, "mean_difference": 9.27, "mean_absolute_difference_as_percent_of_the_mean_size": 3.9, "mean_absolute_difference_in_changes_between_members_as_percent_of_their_mean_size": 1.3}, "PBEsol against r²SCAN+rVV10": {"on_each_member's_sign": {"agree": 6, "disagree": 0}, "on_each_pair's_order": {"agree": 14, "disagree": 1}, "mean_difference": -27.3, "mean_absolute_difference_as_percent_of_the_mean_size": 11.4, "mean_absolute_difference_in_changes_between_members_as_percent_of_their_mean_size": 5.5}, "LDA against r²SCAN+rVV10": {"on_each_member's_sign": {"agree": 6, "disagree": 0}, "on_each_pair's_order": {"agree": 14, "disagree": 1}, "mean_difference": -25.6, "mean_absolute_difference_as_percent_of_the_mean_size": 10.7, "mean_absolute_difference_in_changes_between_members_as_percent_of_their_mean_size": 11.0}, "HSE06 against r²SCAN+rVV10": {"on_each_member's_sign": {"agree": 6, "disagree": 0}, "on_each_pair's_order": {"agree": 14, "disagree": 1}, "mean_difference": 2.05, "mean_absolute_difference_as_percent_of_the_mean_size": 1.0, "mean_absolute_difference_in_changes_between_members_as_percent_of_their_mean_size": 2.6}}}, {"quantity": "the barrier on the lowest free path found, in meV per formula unit", "methods_and_checks": ["DFT, from structures that the learned potential PET-MAD proposed. Each semilocal functional has its own relaxations, and any other method is a single point on those of r²SCAN+rVV10. A barrier is its top over the starting state, so it leaves out the larger climb from any lower structure on the way. On a free path the rows of atoms needn't reverse in step, so its barrier depends on the cell's size. The main method is r²SCAN+rVV10. The other methods have only the saddle that is highest in the main one. Barriers have no measured values. The nearest checks against measurements follow, for r²SCAN+rVV10. The steepest slope of a uniform reversal's energy against its polarisation, in stress-free cells, against alloy films' coercive fields: 4.0 times as large on 9 values (mark 50%). This missed our marks. In clamped AlScN it's 6 times. Films switch by nuclei and moving walls. That slope's relative changes, against those of coercive fields: the changes are 39% off; 12 of 14 go the right way. This met our marks."], "members": [{"member": "AlN", "r²SCAN+rVV10": 92.8, "r²SCAN": 88.7, "PBEsol": 90.8, "LDA": 94.7, "HSE06": 88.9}, {"member": "GaN", "r²SCAN+rVV10": 119.3, "r²SCAN": 113.1, "PBEsol": 111.8, "LDA": 119.6, "HSE06": 109.8}, {"member": "Al0.75Sc0.25N", "r²SCAN+rVV10": 77.2, "r²SCAN": 74.7, "PBEsol": 72.8, "LDA": 75.5, "HSE06": 73.8}, {"member": "Al0.67Sc0.33N", "r²SCAN+rVV10": 67.4, "r²SCAN": 65.5, "PBEsol": 63.0, "LDA": 63.5, "HSE06": 64.4}, {"member": "Al0.83Sc0.17N", "r²SCAN+rVV10": 80.3, "r²SCAN": 77.7, "PBEsol": 77.2, "LDA": 80.2, "HSE06": 77.6}, {"member": "Ga0.75Sc0.25N", "r²SCAN+rVV10": 90.3, "r²SCAN": 85.6, "PBEsol": 84.2, "LDA": 89.8, "HSE06": 82.9}], "agreement": {"margin": 2.0, "all methods": {"on_each_member's_sign": {"agree": 6, "disagree": 0}, "on_each_pair's_order": {"agree": 15, "disagree": 0}}, "r²SCAN against r²SCAN+rVV10": {"on_each_member's_sign": {"agree": 6, "disagree": 0}, "on_each_pair's_order": {"agree": 15, "disagree": 0}, "mean_difference": -3.67, "mean_absolute_difference_as_percent_of_the_mean_size": 4.2, "mean_absolute_difference_in_changes_between_members_as_percent_of_their_mean_size": 9.4}, "PBEsol against r²SCAN+rVV10": {"on_each_member's_sign": {"agree": 6, "disagree": 0}, "on_each_pair's_order": {"agree": 15, "disagree": 0}, "mean_difference": -4.58, "mean_absolute_difference_as_percent_of_the_mean_size": 5.2, "mean_absolute_difference_in_changes_between_members_as_percent_of_their_mean_size": 11.5}, "LDA against r²SCAN+rVV10": {"on_each_member's_sign": {"agree": 6, "disagree": 0}, "on_each_pair's_order": {"agree": 15, "disagree": 0}, "mean_difference": -0.667, "mean_absolute_difference_as_percent_of_the_mean_size": 1.6, "mean_absolute_difference_in_changes_between_members_as_percent_of_their_mean_size": 11.2}, "HSE06 against r²SCAN+rVV10": {"on_each_member's_sign": {"agree": 6, "disagree": 0}, "on_each_pair's_order": {"agree": 15, "disagree": 0}, "mean_difference": -4.98, "mean_absolute_difference_as_percent_of_the_mean_size": 5.7, "mean_absolute_difference_in_changes_between_members_as_percent_of_their_mean_size": 15.1}}}, {"quantity": "the polarisation that reverses by the layered hexagonal structure, in μC/cm²", "methods_and_checks": ["DFT, from structures that the learned potential PET-MAD proposed. Each semilocal functional has its own relaxations, and any other method is a single point on those of r²SCAN+rVV10. The nearest checks against measurements follow, for r²SCAN+rVV10. The polarisation, against the remanent one of AlScN, AlBN, AlYN, AlGdN, GaScN and ZnMgO films: 7% off on 15 values (mark 10%); the changes are 37% off; 6 of 6 go the right way. This met our marks."], "members": [{"member": "AlN", "r²SCAN+rVV10": 132.5, "r²SCAN": 132.3, "PBEsol": 131.7, "LDA": 133.9}, {"member": "GaN", "r²SCAN+rVV10": 131.4, "r²SCAN": 130.7, "PBEsol": 131.1, "LDA": 133.8}, {"member": "Al0.75Sc0.25N", "r²SCAN+rVV10": 116.9, "r²SCAN": 117.1, "PBEsol": 116.2, "LDA": 117.7}, {"member": "Al0.67Sc0.33N", "r²SCAN+rVV10": 110.3, "r²SCAN": 110.9, "PBEsol": 109.5, "LDA": 110.1}, {"member": "Al0.83Sc0.17N", "r²SCAN+rVV10": 122.2, "r²SCAN": 122.1, "PBEsol": 121.5, "LDA": 123.2}, {"member": "Ga0.75Sc0.25N", "r²SCAN+rVV10": 119.5, "r²SCAN": 119.2, "PBEsol": 119.6, "LDA": 121.8}], "agreement": {"margin": 0.3, "all methods": {"on_each_member's_sign": {"agree": 6, "disagree": 0}, "on_each_pair's_order": {"agree": 14, "disagree": 0, "too_close_to_tell": 1}}, "r²SCAN against r²SCAN+rVV10": {"on_each_member's_sign": {"agree": 6, "disagree": 0}, "on_each_pair's_order": {"agree": 15, "disagree": 0}, "mean_difference": -0.0833, "mean_absolute_difference_as_percent_of_the_mean_size": 0.3, "mean_absolute_difference_in_changes_between_members_as_percent_of_their_mean_size": 5.2}, "PBEsol against r²SCAN+rVV10": {"on_each_member's_sign": {"agree": 6, "disagree": 0}, "on_each_pair's_order": {"agree": 15, "disagree": 0}, "mean_difference": -0.533, "mean_absolute_difference_as_percent_of_the_mean_size": 0.5, "mean_absolute_difference_in_changes_between_members_as_percent_of_their_mean_size": 3.8}, "LDA against r²SCAN+rVV10": {"on_each_member's_sign": {"agree": 6, "disagree": 0}, "on_each_pair's_order": {"agree": 14, "disagree": 0, "too_close_to_tell": 1}, "mean_difference": 1.28, "mean_absolute_difference_as_percent_of_the_mean_size": 1.1, "mean_absolute_difference_in_changes_between_members_as_percent_of_their_mean_size": 11.4}}}]}